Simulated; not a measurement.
{"formula": "CoAu2Zn8", "space_group": "Immm", "property": "relaxed structure and formation energy", "method": {"name": "r²SCAN", "program": "our DFT code", "known_error": "On magnetic metals in our tests, it missed measured formation enthalpies by 0.08 eV per atom and volumes by 2% on average. Its competing phases and elements may have used any of our builds. Put on one zero, their energies agreed within 0.13 meV per atom in nine of ten, but about one magnetic run in fifty ended in another state."}, "notes": ["A learned potential took the relaxation's first steps, and DFT finished it. No distortion of lower symmetry was looked for, except any that an order of spins or orbitals brings, so the crystal may be unstable against one.", "The values with spin–orbit coupling rest on a further run, with no atom moved and the spins started along c. All the others leave it out. In our tests on six compounds, our DFT code and VASP differed by 0.01 eV per atom on average in the coupling's effect on the formation energy.", "The hull is built from a list of measured and predicted phases of these elements, in the same method. Most of those were relaxed by a learned potential and then loosely by DFT, which in a few left the potential's cell as it was.", "In our tests the cohesive energies of 22 transition metals missed by 0.4 eV per atom on average, and a compound carries its elements' errors in proportion.", "The states at the Fermi level are averaged over about 0.1 eV.", "A label such as Zn1 counts that element's sites, in the structure's order.", "The formation energy is relative to ferromagnetic fcc Co (lower in r²SCAN than its usual form), fcc Au and hcp Zn.", "Our list of phases has no other structure of this formula, so none was compared.", "r²SCAN puts the magnetic metals Cr, Fe and Co too low in energy beside many of their compounds, so one that has been made can seem unstable, most of all where that element is among its competing phases. In our tests, the formation energies of CoSb, Co₂P, Zr₂Co, HfCo₂, FeGe, FeSi and Cr₃Si lay about 0.1 to 0.2 eV per atom above measured ones, but those of Pt's alloys with Cr or Fe (CrPt₃, FePt, FePt₃ and Fe₃Pt) lay about as far below.", "r²SCAN can give a metal moments that are too large, or that the real one lacks, and can choose the wrong order."], "caution": "Some of these results are doubtful; see the notes after them.", "values": {"formation_energy_eV_per_atom": -0.117, "energy_above_hull_meV_per_atom": 33, "cohesive_energy_eV_per_atom": 2.24, "band_gap_eV": 0.0, "states_at_fermi_level_per_eV_per_atom": 0.25, "unenhanced_sommerfeld_coefficient_mJ_per_K2_per_mol_of_atoms": 0.59, "density_g_per_cm3": 10.08, "volume_Å3_per_atom": 14.61, "magnetic_order": "antiferromagnetic", "kind_of_order_is_decided_in_this_method": true, "net_moment_μB_per_formula_unit": 0.0, "formation_energy_with_spin_orbit_eV_per_atom": -0.128, "band_gap_with_spin_orbit_eV": 0.0, "states_at_fermi_level_with_spin_orbit_per_eV_per_atom": 0.26, "dimensions_of_bonding": 3, "is_polar": false, "nearest_neighbours_Å": {"Co–Zn": 2.53, "Zn–Zn": 2.58, "Au–Zn": 2.64}, "neighbours": {"Co": "12 Zn (4 at 2.53, 4 at 2.59 and 4 at 2.99 Å)", "Au": "10 Zn (2 at 2.64, 4 at 2.68 and 4 at 2.69 Å)", "Zn1": "7 Zn (4 at 2.58, 2 at 2.59 and 1 at 2.79 Å), 2 Au at 2.68 Å and 2 Co at 2.99 Å", "Zn2": "2 Co at 2.59 Å, 9 Zn at 2.59 to 2.98 Å and 2 Au at 2.68 Å", "Zn3": "1 Co at 2.53 Å, 7 Zn at 2.58 to 2.95 Å and 3 Au (1 at 2.64 and 2 at 2.69 Å)"}, "shortest_distances_of_other_pairs_Å": {"Co–Au": 3.14}, "lowest_mixture_of_other_formulas": [{"formula": "AuZn3", "space_group": "Pm-3n", "share_of_atoms": 0.727, "formation_energy_eV_per_atom": -0.18, "structure_is_from": "the Materials Project"}, {"formula": "Co2Zn3", "space_group": "P4_132", "share_of_atoms": 0.199, "formation_energy_eV_per_atom": -0.069, "structure_is_from": "our own calculations"}, {"formula": "Co2Zn11", "space_group": "I-43m", "share_of_atoms": 0.074, "formation_energy_eV_per_atom": -0.065, "structure_is_from": "the Materials Project"}], "energy_above_that_mixture_meV_per_atom": 33}, "structure": {"cell": {"a": 4.223, "b": 7.022, "c": 10.84}, "sites": [["Co", "2a", 0, 0, 0], ["Au", "4i", 0, 0, 0.2893], ["Zn", "4h", 0, 0.1983, 0.5], ["Zn", "4j", 0.5, 0, 0.1376], ["Zn", "8l", 0, 0.2932, 0.1363]], "relaxed_in": "r²SCAN", "before_relaxation": {"source": "a calculated one from the Alexandria database", "space_group": "Immm", "cell": {"a": 4.167, "b": 7.021, "c": 11.434}, "sites": [["Co", "2a", 0, 0, 0], ["Au", "4i", 0, 0, 0.3011], ["Zn", "4h", 0, 0.2164, 0.5], ["Zn", "4j", 0.5, 0, 0.1453], ["Zn", "8l", 0, 0.2793, 0.138]]}}, "notes_on_the_results": {"notes": ["In its magnetic order, a distortion strains the crystal by up to 2.3% and shifts atoms by up to 0.10 Å, which is averaged out in the structure that is given."]}, "run_times": {"relaxation_and_ground_state": ["The learned potential PET-OMat, first guess at the structure, which DFT may not use (11 atoms): 9 s on 4 vCPUs (Intel Xeon).", "Our DFT code, r²SCAN single point, 3 runs (11 atoms): from 17 s (72 k-points, spin-polarised) to 39 s (288 k-points, spin-polarised, light settings) on 4 vCPUs (AMD EPYC), summing to 73 s.", "Our DFT code, r²SCAN single point, 10 runs (spin-polarised): from 11 s (11 atoms, 300 k-points, light settings) to 56 s (22 atoms, 288 k-points) on 16 vCPUs (AMD EPYC), summing to 4.1 min.", "Our DFT code, r²SCAN relaxation, 4 runs (spin-polarised): from 26 s (11 atoms, 288 k-points, 6 steps) to 3.0 min (22 atoms, 288 k-points, 9 steps) on 16 vCPUs, summing to 5.7 min.", "Our DFT code, r²SCAN single point with band energies (22 atoms, 288 k-points, bands at 201 k-points, spin-polarised): 97 s on 16 vCPUs (AMD EPYC).", "Our DFT code, r²SCAN single point with density of states (22 atoms, 63 k-points, 504-point k-mesh for the density of states, spin-polarised): 30 s on 16 vCPUs (AMD EPYC).", "Our DFT code, r²SCAN+SOC single point with density of states (22 atoms, 63 k-points, 504-point k-mesh for the density of states): 2.9 min on 16 vCPUs (AMD EPYC).", "Together these used 4.0 vCPU-hours."]}}